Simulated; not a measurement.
{"formula": "BaFe(AsO4)2", "space_group": "C2", "property": "effective masses", "method": {"name": "r²SCAN+U without spin–orbit coupling or phonons, as the bare bands' conductivity masses, averaged over each edge's carriers at 300 K", "program": "The DFT code and BoltzTraP2 26.3.1"}, "notes": ["A carrier's mass is the harmonic mean over directions.", "The distance to the next band is the least at one k-point, among the states within 0.1 eV of the edge.", "A density-of-states mass is that of one band with both spins which would hold as many carriers.", "The moments are held in their order, which a real crystal may have lost at 300 K. Another order, even of nearly the same energy, can halve or double a heavy mass.", "Values are capped at 50 mₑ. A heavier mass is only rough, and the interpolation's noise can make it far too light.", "These masses can depend strongly on the U, and with the same U two codes differed by a quarter in one of our tests. Real carriers in such a crystal may hop as small polarons, which are left out.", "Coordinates of k are in the reciprocal axes of the conventional cell.", "The remaining notes are on the crystal's structure and ground state.", "In our tests on oxides, the gap in r²SCAN with a U missed measured ones by 0.5 eV on average, and was about as often too wide as too narrow.", "r²SCAN+U can choose the wrong magnetic order, or give one to a crystal that really has none."], "caution": "Some of these results are doubtful; see the notes after them.", "values": {"electron_mass_mₑ": 8.5, "electron_masses_by_direction_mₑ": {"along [101]": 3.4, "along b": 22, "along [10−1]": "over 50"}, "electron_density_of_states_mass_mₑ": 9.7, "effective_density_of_conduction_states_at_300_K_per_cm3": 7.6e+20, "conduction_bottom_at": "near k = (0.01, 0.34, −0.5)", "distance_to_the_next_conduction_band_of_its_spin_eV": 1.66, "distance_to_the_conduction_bottom_of_the_other_spin_eV": 3.27, "hole_mass_mₑ": 4.1, "hole_masses_by_direction_mₑ": {"at 4° from a": 2.0, "along b": 7.9, "at 4° from the normal to the ab plane": 11}, "hole_density_of_states_mass_mₑ": 4.6, "effective_density_of_valence_states_at_300_K_per_cm3": 2.5e+20, "valence_top_at": "Γ", "distance_to_the_next_valence_band_of_its_spin_eV": 0.15, "distance_to_the_valence_top_of_the_other_spin_eV": 0.03}, "structure": {"cell": {"a": 8.504, "b": 5.015, "c": 8.554, "beta": 112.13}, "sites": [["Ba", "2a", 0, 0, 0], ["Fe", "2b", 0, 0.5409, 0.5], ["As", "4c", 0.2486, 0.512, 0.2814], ["O", "4c", 0.0635, 0.1911, 0.6358], ["O", "4c", 0.0888, 0.6532, 0.3218], ["O", "4c", 0.2019, 0.5392, 0.074], ["O", "4c", 0.2197, 0.6901, 0.6601]], "relaxed_in": "r²SCAN+U (U = 2.5 eV on Fe)", "starting_structure": "a calculated one from the Alexandria database"}, "ground_state": {"method": "r²SCAN+U", "program": "dft", "energy_above_hull_meV_per_atom": 141, "magnetic_order": "ferromagnetic", "kind_of_order_is_decided_in_this_method": false}, "notes_on_the_results": {"notes": ["Electrons, whose edge lies at a point near k = (0.01, 0.34, −0.5): 3.36 mₑ along [101], 21.9 along b and 92 along [10−1], with a harmonic mean of 8.48. Their density-of-states mass, that of one band with both spins which would hold as many carriers as all their valleys do, is 9.73 mₑ. At the edge's own wavevector, the next band of its spin lies 1.86 eV higher. Among the states within 0.1 eV of the edge, that vertical distance falls to about 1.66 eV. The other spin's edge lies about 3.27 eV higher.", "HSE06 puts the valence top at zone-boundary point k = (0, 0, 0.5), so the holes' masses may differ from these.", "The gap of these bands, 1.03 eV, is well under HSE06's, 2.24, but HSE06 can overstate the gaps of such compounds, so either may be the nearer.", "The remaining notes are on the crystal's structure and ground state.", "The crystal's relaxation began in space group R32 with 12 atoms in the primitive cell, and didn't keep that symmetry.", "The magnetic order is undecided, since the lowest states are too close to rank with confidence."], "on_the_method": {"known_error": "We have no test on magnets or on bands as narrow as its electrons' and holes', whose masses depend strongly on the functional and the U, and whose real carriers often hop as small polarons."}}, "run_times": {"this_property": ["r²SCAN+U single point with band energies, 6 runs (12 atoms, 256 k-points, spin-polarised): from 15 s (bands at 1 k-point) to 55 s (bands at 320 k-points) on 16 vCPUs (AMD EPYC), summing to 3.3 min.", "BoltzTraP2, band interpolation and Boltzmann transport (12 atoms, 8 bands, 525 irreducible k-points): 9 s on 4 vCPUs (AMD EPYC).", "Together these used 54 vCPU-minutes."]}}